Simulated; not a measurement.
{"fragment": "SiH3", "formula": "SiH3", "covered_by": "CO*, 12 in the cell, or 9.7 a nm²", "face": "tetragonal MoSi₂(112)", "about": "Part of a network of reactions for the thermal atomic layer deposition of MoSi2 on itself. The slab was cut from the crystal at rev-vdW-DF2's lattice (a = 3.215, c = 7.867 Å), and is 8.3 Å thick, with its lowest 57% of atoms held and Si outermost. In rev-vdW-DF2 it had the lowest surface energy of 19 endings of 9 low-index faces that aren't polar, each in its smallest cell, at chemical potentials midway between those of the film's equilibria with its two neighbouring solids. In rev-vdW-DF2's tests of this slab with Cl, CO and an adatom, a finer k-mesh than the energies' moved an energy of adsorption by up to 0.02 eV (1.8%), a wider cell (where the site was the same) by 0.03 eV (2.3%), and more held layers by 0.09 eV (7.4%), where the percentages are of those energies' mean size. Its outer atoms shift off their symmetric places, in patterns that lie within 0.02 eV a cell of one another. The film is taken to be this form of the crystal, though it may grow in another, or be amorphous.", "method": "Plane-wave PAW DFT in our DFT code. rev-vdW-DF2 made the structures and vibrations, from starts that learned potentials proposed, and r²SCAN+rVV10, optB88-vdW and RPBE are single points on those structures. optB88-vdW is close kin to rev-vdW-DF2, so their agreement shows little. RPBE has no dispersion, so it binds large fragments too weakly, to the slab and to each other. A star marks what is adsorbed. Energies are electronic, with no zero-point energy unless they say so. PET-MAD ran with D3 dispersion. The slab is Mo24Si60, with its lowest 48 atoms held, in a cell of 1.24 nm² by 25 Å, with a dipole correction. Its k-mesh is 2×2 shifted for structures and 3×3 for energies, which are extrapolated from a Gaussian smearing of 0.2 eV. Each energy had a search for lower electronic states. rev-vdW-DF2's also tested for a magnet, and the other methods have spin only where it found one. In a bond or a structure the slab's atoms are marked (s) and the layer's (l), and z is from the slab's highest atom under the layer alone. Atoms count as bonded within 1.22 times the sum of their covalent radii plus 0.1 Å, and hollows of different stacking aren't told apart. Wavenumbers are with the slab held still, so by the reduced mass the stretch of a bond to one of its atoms is too low, by up to about half where that atom is much the lighter. The layer is held still too, so the stretch of a heavy atom's bond to one of its light atoms can be several times too low. The layer's copies are spectators, and whatever the equation names is added to them. Every structure has that same count, which stay whole on the slab but are arranged anew, and its energy is taken against the layer alone, as its own search arranged it, which needn't be the lowest way. What is added can squeeze the spectators into the rest of a small cell, which can cost more than on a wide face at this coverage. Only a metal atom that is added, bare or in a complex, may bond to spectators, and not if one of its ligands is their like. Any other bond to one counts as another species, and so as another step. Whether such a layer would form, or last at a process's temperature, isn't tested here.", "the_layer_alone_in_rev-vdW-DF2": {"copies_by_their_bonds": {"C to 2 Si": 5, "C to 1 Mo": 3, "C to 1 Mo and 1 Si": 2, "C to 2 Si; O to 1 Si": 1, "C to 1 Si": 1}, "it_rebuilds_the_face": "It moves atoms of the slab by up to about 1.7 Å."}, "known_errors": ["Against 9 binding energies of H, O and small molecules on Ru, Rh and Ir, derived from measurements, the mean absolute error was 0.33 eV (29% of the mean size) in rev-vdW-DF2, 0.49 (43%) in r²SCAN+rVV10, 0.33 (29%) in optB88-vdW and 0.29 (25%) in RPBE. In rev-vdW-DF2, all of them were too strong. RPBE's error is mostly that of NH₃ and two alkanes, which it binds too weakly or not at all. In rev-vdW-DF2, 7 differences between them of over 0.2 eV (0.61 on average) were 25% off, and 100% had the right sign. So rev-vdW-DF2 missed our pass mark (0.2 eV and 25%, with differences under 50% off and 85% right in sign). Trends between faces are barely tested. No measured case had a halogen, a precursor or a large ligand, or was on Mo or a compound.", "That check is of clean faces. Among spectators only two values were checked, water's binding among O on Ru and CO's barrier to burning among O on Rh (with 0.44 of a layer, against the measured 0.5), and the mean absolute error was 0.18 eV (20% of the mean size) in rev-vdW-DF2, 0.33 (37%) in r²SCAN+rVV10, 0.18 (21%) in optB88-vdW and 0.27 (30%) in RPBE. These are too few for a pass.", "A lower arrangement may exist. A fragment that is no step's reactant has seldom had such a start.", "Of 161 random states and tops on covered faces, a search twice as long from another seed found one lower by over 0.1 eV for 29 (18%), by 1.12 eV at most, and only a higher one for 25. It found one for 1 of the 2 that had none.", "In 14 random cases with no spin in the narrower cells, VASP's r²SCAN+rVV10 gave the saddles' heights over their two ends within 0.008 eV of this program's on average (1.0% of their mean size), and 0.04 eV at worst."], "search": "The learned potential PET-MAD relaxed 124 starts, and then 64 changes to the lowest. Some were set aside, as it bonded to a spectator (33 starts); two spectators came within bonding distance (25 starts); it broke up (3 starts); one of the slab's atoms left its site (2 starts); a spectator rose out of contact with the slab (1 start). Another learned potential relaxed the lowest again. DFT relaxed 4 of the proposed structures.", "reaction": "SiH4(g) → SiH3* + 0.5 H2(g)", "its_energy_eV": {"clean": {"rev-vdW-DF2": -0.78, "r²SCAN+rVV10": -0.85, "optB88-vdW": -0.8, "RPBE": -0.51}}, "in_rev-vdW-DF2": {"bonded": "Si to 1 Si", "bonded_on_the_clean_face": "Si to 1 Si", "bonds_to_the_slab_Å": {"Si1–Si(s)": [2.4]}, "own_bonds_Å": {"Si1–H2": 1.49, "Si1–H3": 1.48, "Si1–H4": 1.49}, "bader_charge_e": 0.33, "bader_charges_e": {"Si1": 2.18, "H2": -0.61, "H3": -0.62, "H4": -0.62}, "work_function_eV": {"the_layer_alone": 5.73, "with_it": 5.53}, "wavenumbers_cm-1": "121 145 266 320 491 505 818 908 921 2173 2202 2223", "to_the_nearest_spectators_Å": ["H3–O(l) 2.50", "H4–O(l) 2.79", "H4–O(l) 2.90"], "structure_Å": "Si1 0.00 0.00 2.09; H2 0.67 -1.11 2.81; H3 -1.44 0.05 2.42; H4 0.68 1.30 2.35; Si(s) 0.19 -0.30 -0.28; O(l) -3.68 0.71 1.50; O(l) 1.19 3.99 1.82; O(l) 3.47 2.08 2.43"}, "doubts": ["Some of these results are doubtful; see the notes after them."], "notes_on_the_results": {"doubts": ["SiH3*, with the layer, moves an atom of the slab by about 1.7 Å, so it doesn't simply lie on the face as that was cut.", "In rev-vdW-DF2 3 of 4 starts of SiH3* didn't stay as they were. The lowest of those moved an atom of the surface by 2.6 Å, 1.02 eV below the given state, which may be short-lived."]}, "run_times": ["a search for a fragment's layers with the learned potential PET-MAD (128 atoms): 5,764 s on 16 vCPUs (AMD EPYC).", "anneals by molecular dynamics, and relaxations with a learned potential, and not DFT (108 atoms): 107 s on one shared H100.", "relaxations with a learned potential, and not DFT, 2 runs (108 to 112 atoms): 2 s each on one shared H100.", "rev-vdW-DF2 relaxation of a slab in our DFT code, 9 runs (108 to 112 atoms): 135 to 455 s each on 16 vCPUs (AMD EPYC, Intel Xeon).", "rev-vdW-DF2 single point on a slab in our DFT code, with a search for lower electronic states, 5 runs (108 to 112 atoms): 26 to 469 s each on 16 vCPUs (AMD EPYC, Intel Xeon).", "a search for a fragment's poses with the learned potential PET-MAD (88 atoms): 119 s on 16 vCPUs (AMD EPYC).", "a search for a fragment's poses among spectators with the learned potential PET-MAD (112 atoms): 1,140 s on 16 vCPUs (AMD EPYC).", "r²SCAN+rVV10 single point on a slab in our DFT code, with a search for lower electronic states, 3 runs (108 to 112 atoms): 154 to 202 s each on 16 vCPUs (AMD EPYC, Intel Xeon).", "optB88-vdW single point on a slab in our DFT code, with a search for lower electronic states, 3 runs (108 to 112 atoms): 57 to 135 s each on 16 vCPUs (AMD EPYC, Intel Xeon).", "RPBE single point on a slab in our DFT code, with a search for lower electronic states, 3 runs (108 to 112 atoms): 37 to 50 s each on 16 vCPUs (AMD EPYC, Intel Xeon).", "rev-vdW-DF2 force constants of an adsorbate by finite differences in our DFT code (112 atoms): 352 s on 16 vCPUs (Intel Xeon)."]}